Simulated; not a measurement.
{"formula": "Cr2O3", "space_group": "R-3c", "property": "the gap and the moments in a hybrid functional", "method": {"name": "a hybrid functional, starting from the crystal as relaxed in r²SCAN+U (U = 1 eV on Cr)", "program": "dft", "settings": {"hybrid": "r2SCANh"}, "run_in": "r²SCANh", "as_run": ["The DFT code calculated the crystal as relaxed in r²SCAN+U, with no atom moved and in its magnetic order, in r²SCANh, which has 10% exact exchange at every range, with the rest of exchange and correlation from r²SCAN."], "in_general": "Bands and any moments are made self-consistent in the hybrid from the ground state's magnetic order, with atoms held and without spin–orbit coupling. The less a crystal screens, the more exact exchange it needs. In our tests against 125 nonmagnetic solids' measured gaps, HSE06 was mostly nearer where PBE0 gave under 5 eV, which averaged 0.5 too wide. PBE0 was nearer above. Beyond 6.5 eV both fell short. The DFT code gives the levels and the moments, and our own scripts find the band edges among them."}, "notes": ["The DFT code calculated the crystal as relaxed in r²SCAN+U, with no atom moved and in its magnetic order, in r²SCANh, which has 10% exact exchange at every range, with the rest of exchange and correlation from r²SCAN."], "values": {"band_gap_by_r²SCANh_in_eV": 3.97}, "structure": {"cell": {"a": 4.966, "c": 13.635}, "sites": [["Cr", "12c", 0, 0, 0.1525], ["O", "18e", 0.3057, 0, 0.25]], "relaxed_in": "r²SCAN+U (U = 1 eV on Cr)", "starting_structure": "a measured one from the Crystallography Open Database"}, "notes_on_the_results": {"notes": ["Band gap (r²SCANh): 3.97 eV, indirect, from a point near k = (0.2, 0.2, 0) to a point near k = (0, 0.37, 0.67). The least direct gap is 4.03 eV, at the zone-boundary point k = (0, 0.5, 1). r²SCAN+U's own gap is 3.03 eV, and its least direct gap is 3.10 eV. Here k is in the reciprocal axes of the conventional cell.", "Moments in r²SCANh: Cr 2.41 (2.40 before) μB, with a net moment of 0.00 μB per formula unit."]}, "run_times": {"this_calculation": ["r²SCANh single point with band energies (10 atoms, 4×4×4 k-mesh, bands at 3 k-points, spin-polarised): 28 s on 16 vCPUs (Intel Xeon)."]}}